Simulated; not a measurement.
{"formula": "La3Mg2Co", "space_group": "Cmmm", "property": "orbital make-up of the electronic states", "method": {"name": "r²SCAN, with Löwdin's projections of the states", "program": "our DFT code", "known_error": "In our tests on 61 crystals, our DFT code and VASP agreed within 0.05 eV on a centre and 1 point on a share nine times in ten, but another choice of orbitals often changes a share by 10 to 60% of itself, and typically moves a centre by 0.1 eV, or by 0.3 for an early metal's d and 0.7 for a metal's p."}, "notes": ["Our DFT code projects the states on free atoms' orbitals, made orthogonal by Löwdin's method, and our own script averages over energy, so counts and shares are approximate.", "A shell's centre is the mean energy of the middle 80% of its filled states, over all its element's atoms, and its marks are the means around their 10% and 90% points. Its count includes its share of the bonds, so a formally empty shell has one too.", "Energies are from the Fermi level, and states are counted down to −12 eV, or −17 for La 5d. A shell may have gaps between its marks, so its centre is a mean and needn't be a level. Weight in a distant band can pull a mark far out, and the centre too.", "Densities of states are of both spins, and are converged to about 5%, except beside narrow peaks and in dips. Those at the Fermi level are averaged over about 0.1 eV, so beside a steep edge they take in its tail.", "The rest of the states lies in shells that aren't named, such as most elements' outer s, or in no orbital, as between the atoms. Most metals' empty p shells aren't projected on, so their neighbours' counts and shares take in part of that weight.", "The d shell of La is wide enough to take in part of the neighbours' states, so its weight in the filled states and at the Fermi level can be too high.", "The f shell of La is empty in the free atom, so its count is mixed in from other states, and its weight in the filled states and at the Fermi level depends much on the projection.", "The remaining notes are on the crystal's structure and ground state.", "r²SCAN puts the magnetic metals Cr, Fe and Co too low in energy beside many of their compounds, so one that has been made can seem unstable, most of all where that element is among its competing phases."], "values": {"filled_shells": {"La 5d": {"electrons_per_atom": 2.5, "centre_eV": -1.48, "lower_mark_eV": -2.8, "upper_mark_eV": -0.2}, "La 4f": {"electrons_per_atom": 0.2, "centre_eV": -1.15, "lower_mark_eV": -2.2, "upper_mark_eV": -0.2}, "Co 3d": {"electrons_per_atom": 7.9, "centre_eV": -1.7, "lower_mark_eV": -2.3, "upper_mark_eV": -0.9}}, "states_at_the_fermi_level_per_eV_per_atom": 0.92, "mean_states_per_eV_per_atom_in_ranges_from_the_fermi_level": {"−1.5 to 0 eV": 0.91, "−0.3 to 0 eV": 0.85, "0 to 0.3 eV": 1.06, "0 to 1.5 eV": 1.11}, "shares_at_the_fermi_level_percent": {"La 5d": 63, "Co 3d": 9, "La 4f": 6, "the rest": 21}, "states_at_the_fermi_level_per_eV_per_atom_of_its_element": {"La 5d": 1.16, "La 4f": 0.12, "Co 3d": 0.48}}, "structure": {"cell": {"a": 5.396, "b": 17.784, "c": 3.63}, "sites": [["La", "2a", 0, 0, 0], ["La", "4j", 0, 0.3784, 0.5], ["Mg", "4i", 0, 0.2045, 0], ["Co", "2b", 0.5, 0, 0]], "relaxed_in": "r²SCAN", "starting_structure": "a calculated one from the Alexandria database"}, "ground_state": {"method": "r²SCAN", "program": "our DFT code", "energy_above_hull_meV_per_atom": 95, "magnetic_order": "none"}, "notes_on_the_results": {"notes": ["Within 1.5 eV of the Fermi level the density of states, per eV and atom and averaged over about 0.1 eV, is highest (1.61) at the lower end of that range. Within 1.5 eV of the Fermi level it is lowest (0.71) at −1.05 eV."]}, "run_times": {"this_property": ["Our DFT code, r²SCAN single point with density of states (6 atoms, 490 k-points, 3,042-point k-mesh for the density of states, spin-polarised): 75 s on 16 vCPUs (AMD EPYC)."]}}